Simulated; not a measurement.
{"formula": "NbV3(PO4)6", "space_group": "P1", "property": "Bader charges", "method": {"name": "r²SCAN+U (U = 1 eV on V), with Bader's analysis of the density", "program": "our DFT code", "known_error": "In our tests on over 100 crystals, our DFT code's and VASP's mean charges of an element differed by 0.01 e in the median, and by about 0.3 e at most, in perchlorates, where our DFT code's match a calculation with all the electrons."}, "notes": ["Sites are numbered by element in the order of the structure's list, and are given only where an element's atoms differ by 0.05 e or more.", "A Bader charge is not an oxidation state: in a salt it's usually smaller, and in an alloy it also counts how the atoms share the space.", "Our own script averages the atoms' charges, and gives any maximum of the density on a bond between two like atoms of a non-metal or metalloid to those atoms.", "The remaining notes are on the crystal's structure and ground state.", "r²SCAN+U can choose the wrong magnetic order, or give one to a crystal that really has none.", "A U can give moments to a compound with one d electron that really has none, as it does the metal SrVO₃, and VO₂, whose ions really pair.", "With a U, an order of the d orbitals can distort a crystal far more than it really does."], "caution": "The crystal's structure or ground state is in some doubt; see the notes after the results.", "structure": {"cell": {"a": 8.431, "b": 8.467, "c": 8.698, "alpha": 118.77, "beta": 90.26, "gamma": 119.86}, "sites": [["Nb", "1a", 0, 0, 0], ["V", "1a", 0.2871, 0.5741, 0.8497], ["V", "1a", 0.5023, 0.0022, 0.504], ["V", "1a", 0.7819, 0.5666, 0.3439], ["P", "1a", 0.1068, 0.7711, 0.1716], ["P", "1a", 0.1768, 0.781, 0.6687], ["P", "1a", 0.4021, 0.5152, 0.1784], ["P", "1a", 0.6079, 0.4958, 0.6716], ["P", "1a", 0.6605, 0.0643, 0.1696], ["P", "1a", 0.8912, 0.0624, 0.6614], ["O", "1a", 0.0106, 0.6659, 0.4996], ["O", "1a", 0.08, 0.2655, 0.7061], ["O", "1a", 0.1037, 0.9426, 0.1526], ["O", "1a", 0.1394, 0.6296, 0.0002], ["O", "1a", 0.1577, 0.9382, 0.8425], ["O", "1a", 0.1769, 0.6101, 0.6837], ["O", "1a", 0.2063, 0.3116, 0.1403], ["O", "1a", 0.2712, 0.8998, 0.3478], ["O", "1a", 0.3688, 0.9276, 0.6501], ["O", "1a", 0.4001, 0.5419, 0.0197], ["O", "1a", 0.4396, 0.7124, 0.3612], ["O", "1a", 0.4425, 0.5223, 0.7123], ["O", "1a", 0.4846, 0.8854, 0.9974], ["O", "1a", 0.5521, 0.2769, 0.6412], ["O", "1a", 0.5562, 0.474, 0.198], ["O", "1a", 0.6251, 0.0598, 0.341], ["O", "1a", 0.6387, 0.4961, 0.5018], ["O", "1a", 0.7254, 0.0932, 0.6458], ["O", "1a", 0.7275, 0.2827, 0.2019], ["O", "1a", 0.7914, 0.6783, 0.8405], ["O", "1a", 0.8294, 0.0369, 0.1398], ["O", "1a", 0.8486, 0.8641, 0.4802], ["O", "1a", 0.8898, 0.0292, 0.8216], ["O", "1a", 0.9148, 0.6223, 0.1797]], "relaxed_in": "r²SCAN+U (U = 1 eV on V)", "starting_structure": "a calculated one from the Materials Project"}, "values": {"mean_charges_e": {"Nb": 3.03, "V": 2.42, "P": 3.92, "O": -1.41}, "charges_of_unlike_sites_e": {"V1": 2.38, "V2": 2.51, "V3": 2.39, "O1": -1.42, "O2": -1.45, "O3": -1.41, "O4": -1.41, "O5": -1.44, "O6": -1.43, "O7": -1.41, "O8": -1.4, "O9": -1.33, "O10": -1.47, "O11": -1.4, "O12": -1.38, "O13": -1.44, "O14": -1.34, "O15": -1.37, "O16": -1.38, "O17": -1.46, "O18": -1.3, "O19": -1.42, "O20": -1.44, "O21": -1.4, "O22": -1.45, "O23": -1.44, "O24": -1.43}, "mean_basin_volumes_Å3": {"Nb": 8.8, "V": 6.5, "P": 2.8, "O": 15.8}}, "ground_state": {"method": "r²SCAN+U", "program": "our DFT code", "energy_above_hull_meV_per_atom": 14, "magnetic_order": "ferromagnetic", "kind_of_order_is_decided_in_this_method": false}, "notes_on_the_results": {"notes": ["The basins leave out 5% of the cell, where the density is under 0.001 electrons per bohr³.", "The remaining notes are on the crystal's structure and ground state.", "The crystal's relaxation began in space group R3 with 34 atoms in the primitive cell, and didn't keep that symmetry.", "The magnetic order is undecided, since the lowest states are too close to rank with confidence.", "The gap depends on the order: in r²SCAN+U and on the same k-points, another state, with opposed spins and no net moment, has a gap that is 0.06 eV wider."]}, "run_times": {"this_property": ["Our DFT code, r²SCAN+U single point with Bader charges (68 atoms, 64 k-points, spin-polarised): 16 min on 16 vCPUs (AMD EPYC)."]}}